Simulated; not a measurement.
{"formula": "Tb4GaSbS9", "space_group": "Aea2", "property": "relaxed structure and ground state", "method": {"name": "r²SCAN+D4", "program": "our DFT code", "in_general": "The crystal is relaxed with density functional theory in our DFT code, a plane-wave PAW code, using r²SCAN+D4, with spin. That is r²SCAN, a meta-GGA functional, with the D4 correction for dispersion forces. DFT starts from a learned potential's guess (PET-MAD or PET-OMat) where that lies near the starting structure, and from the starting structure too where the guess goes far. A few collinear magnetic orders are tried wherever a moment survives, and the relaxation keeps the starting symmetry unless such an order lowers it. All this is at 0 K, for perfectly ordered crystals, without zero-point energy, spin–orbit coupling or a Hubbard U. D4 adds an attraction between pairs of atoms, whose strength goes by their elements, their numbers of neighbours and their estimated charges, and a term for triples. For many elements the pairs' strength can change abruptly with the number of neighbours, which put steps of up to 40 meV per atom in the energies of their measured crystals as we scaled the cells. Such steps turned up with Be, Na, Mg, K, Ca, Cr, Mn, Fe, Co, Ni, Rb, Sr, Tc, Ru, Pd, In, Sn, Cs, Ba, Eu, Re, Os, Tl and Pb, though seldom with some of them. Smaller ones, of up to about 7 meV per atom, also turned up with some of the other elements, most often Mo and W.", "caveats": ["Holding 4f in the core leaves false steps in formation energy. Beyond La's own error against measurement, our sesquioxides in plain r²SCAN are bound too weakly by 0.4 eV for each Pr, 0.25 for Nd and 0.1 for Sm, and too strongly by up to 0.1 for Tb to Er and 0.2 for Tm.", "The steps are smaller in alloys. The energy above competing phases mostly cancels these steps. A frozen 4f shell overstates the lanthanides' contraction. In our r²SCAN tests against measured cells, insulators' volumes were typically 2% too large with Pr or Nd and 1 to 2% too small with Dy to Tm, against 0.5% too large with Y, La or Lu.", "Our PAW files hold the 4f electrons of Tb in the core, as those of a trivalent ion, so its 4f moments and levels are left out unless a method treats that shell by name."]}, "notes": ["Tb is calculated as trivalent, with its 4f electrons held in the core, so their moment and levels are left out. Its PAW file is pslibrary's, regenerated by Quantum ESPRESSO 7.5's atomic code with an added f projector that was set by agreement with VASP.", "Holding 4f in the core leaves false steps in formation energy. Beyond La's own error against measurement, our sesquioxides in plain r²SCAN are bound too weakly by 0.4 eV for each Pr, 0.25 for Nd and 0.1 for Sm, and too strongly by up to 0.1 for Tb to Er and 0.2 for Tm. Gd's and Lu's, with 4f in the valence, are 0.15 and 0.2 too weak on that scale. The steps are smaller in alloys. The energy above competing phases mostly cancels these steps. A frozen 4f shell overstates the lanthanides' contraction. In our r²SCAN tests against measured cells, insulators' volumes were typically 2% too large with Pr or Nd and 1 to 2% too small with Dy to Tm, against 0.5% too large with Y, La or Lu."], "values": {"volume_Å3_per_atom": 21.88, "density_g_per_cm3": 5.64, "band_gap_eV": 2.59, "least_direct_gap_eV": 2.64, "magnetic_order_without_4f_moments": "none"}, "structure": {"cell": {"a": 13.491, "b": 13.834, "c": 14.068}, "sites": [["Tb", "8b", 0.1003, 0.1721, 0], ["Tb", "8b", 0.1036, 0.1097, 0.4513], ["Tb", "8b", 0.1847, 0.1664, 0.7182], ["Tb", "8b", 0.1868, 0.3907, 0.4912], ["Ga", "8b", 0.0909, 0.3951, 0.2269], ["Sb", "8b", 0.1139, 0.4204, 0.7618], ["S", "4a", 0, 0, 0.0078], ["S", "4a", 0, 0, 0.6341], ["S", "8b", 0.0114, 0.1934, 0.8204], ["S", "8b", 0.0686, 0.2535, 0.5752], ["S", "8b", 0.0813, 0.0945, 0.2539], ["S", "8b", 0.0999, 0.4091, 0.9354], ["S", "8b", 0.1892, 0.3014, 0.1319], ["S", "8b", 0.1971, 0.4876, 0.3153], ["S", "8b", 0.2442, 0.2329, 0.386], ["S", "8b", 0.2472, 0.0577, 0.0708]], "relaxed_in": "r²SCAN+D4", "starting_structure": "a measured one from the Crystallography Open Database", "before_relaxation": {"space_group": "Aea2", "cell": {"a": 13.53, "b": 13.85, "c": 14.05}, "sites": [["Tb", "8b", 0.1008, 0.1716, 0], ["Tb", "8b", 0.1036, 0.1113, 0.4472], ["Tb", "8b", 0.1824, 0.1658, 0.7167], ["Tb", "8b", 0.1864, 0.3908, 0.4897], ["Ga", "8b", 0.0919, 0.3949, 0.2266], ["Sb", "8b", 0.1129, 0.4203, 0.7594], ["S", "4a", 0, 0, 0.0079], ["S", "4a", 0, 0, 0.6345], ["S", "8b", 0.0088, 0.1957, 0.8211], ["S", "8b", 0.0681, 0.2531, 0.5738], ["S", "8b", 0.0814, 0.0941, 0.2491], ["S", "8b", 0.0994, 0.4105, 0.9327], ["S", "8b", 0.1901, 0.3014, 0.1312], ["S", "8b", 0.1971, 0.4887, 0.3149], ["S", "8b", 0.2458, 0.2342, 0.3837], ["S", "8b", 0.2489, 0.0573, 0.0688]]}}, "measured": ["Measured at an unlisted temperature: a = 13.530 Å, b = 13.850 Å and c = 14.050 Å (Chen et al., Journal of the American Chemical Society, 2011; COD 4105842). The relaxed volume is 0.3% smaller. In the measured cell, the relaxed fractional coordinates put every atom within 0.06 Å of its measured place."], "notes_on_the_results": {"notes": ["Relaxed Tb₄GaSbS₉: space group Aea2, 60 atoms in the primitive cell, 21.88 Å³ per atom, 5.64 g/cm³", "Neighbours: Tb1 has 7 S (6 at 2.71 to 2.84 and 1 at 3.40 Å) [1 more S at 3.74 Å]. Tb2 has 7 S (6 at 2.69 to 2.80 and 1 at 3.30 Å) [2 more S at 3.64 to 3.71 Å]. Tb3 has 8 S (6 at 2.71 to 2.83 and 2 at 3.35 to 3.59 Å). Tb4 has 7 S at 2.69 to 2.99 Å [1 more S at 3.78 Å]. Ga has 4 S (1 at 2.27, 2 at 2.29 and 1 at 2.31 Å) [GaS₄ tetrahedron, angles 106 to 113°]. Sb has 4 S (2 at 2.45, 1 at 2.64 and 1 at 2.82 Å) [SbS₄, all to one side, with angles of 80 to 160°]. S1 has 4 Tb (2 at 2.74 and 2 at 2.95 Å). S2 has 2 Ga at 2.31 Å (111° apart) and 4 Tb (2 at 3.30 and 2 at 3.59 Å). S3 has 1 Ga at 2.27 Å and 2 Tb at 2.77 and 2.81 Å. S4 and S9 have 4 Tb at 2.69 to 2.82 Å. S5 has 2 Sb at 2.45 and 2.64 Å and 2 Tb at 2.80 and 3.35 Å. S6 has 1 Sb at 2.45 Å and 4 Tb (3 at 2.77 to 2.99 and 1 at 3.40 Å). S7 has 1 Ga at 2.29 Å and 3 Tb (1 at 2.80, 1 at 2.84 and 1 at 2.87 Å). S8 has 1 Ga at 2.29 Å, 1 Sb at 2.82 Å and 2 Tb at 2.82 and 2.83 Å. S10 has 4 Tb (1 at 2.69, 2 at 2.72 and 1 at 2.73 Å). The shortest Tb–Sb distance is 3.69 Å, Sb–Sb 3.78 Å, Ga–Ga 3.80 Å, Tb–Ga 3.82 Å and Tb–Tb 3.97 Å.", "Formation energy: −1.841 eV per atom, from hcp Tb (space group P6_3/mmc; taken without spin, though weak 5d moments would lower it by about 20 meV per atom), α-Ga (space group Cmce), rhombohedral Sb (space group R-3m) and orthorhombic S₈ (space group Fddd).", "Magnetism: no moments survive from a start with parallel spins. Tb's 4f moment is left out, since its 4f electrons are held in the core.", "Band gap (r²SCAN+D4): 2.59 eV, indirect, from a point near k = (0.32, 0.01, 0) to the zone-boundary point k = (0, 0, 1). The least direct gap is 2.64 eV, at a point near k = (0.3, 0.01, 0). Here k is in the reciprocal axes of the conventional cell."]}, "run_times": {"this_calculation": ["The learned potential PET-OMat, first guess at the structure, which DFT may not use (60 atoms): 9 s on 4 vCPUs (AMD EPYC).", "Our DFT code, r²SCAN+D4 single point, 2 runs (60 atoms): 37 s (32 k-points) and 48 s (8 k-points, spin-polarised) on 16 vCPUs (AMD EPYC).", "Our DFT code, r²SCAN+D4 relaxation (60 atoms, 8 k-points, 7 steps): 63 s on 16 vCPUs (AMD EPYC).", "Our DFT code, r²SCAN+D4 single point with band energies, 4 runs (60 atoms, 8 k-points): from 47 s (bands at 27 k-points) to 1.7 min (bands at 35 k-points) on 16 vCPUs (AMD EPYC), summing to 5.5 min.", "Together these used 2.1 vCPU-hours."]}}